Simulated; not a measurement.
{"formula": "K2CrZr2S6", "space_group": "C2/m", "property": "magnetic ground state among collinear orders", "method": {"name": "r²SCAN", "program": "dft", "known_error": "On metals of V to Ni other than oxides and halides in our tests, it told rightly whether a magnet has a net moment or is an antiferromagnet in 82 of 96, made strong magnets' net moments 14% too large on average, and gave moments to 13 of 22 that have no magnetic order. Its competing phases and elements may have used any of our builds. Put on one zero, their energies agreed within 0.13 meV per atom in nine of ten, but about one magnetic run in fifty ended in another state."}, "notes": ["The moments are spins alone, and a site's is that within a sphere whose radius is about 0.4 of its atom's shortest bond.", "Plain r²SCAN's moments in the antiferromagnetic metals that we tested were about right where the measured ones are large, but 1 to 2 μB too high where those are about 2 μB or less. Plain r²SCAN also gives moments, small or large, to many metals that have no magnetic order.", "Without a U, r²SCAN can turn an insulating sulfide or selenide with moments into a metal, as r²SCAN did GaV₄S₈ in our tests, though most such metals had no gap in HSE06 either.", "r²SCAN puts the magnetic metals Cr, Fe and Co too low in energy beside many of their compounds, so this crystal's energy above the hull may be too high."], "caution": "Some of these results are doubtful; see the notes after them.", "structure": {"cell": {"a": 6.332, "b": 10.906, "c": 7.842, "beta": 106.18}, "sites": [["K", "4g", 0, 0.171, 0], ["Cr", "2c", 0, 0, 0.5], ["Zr", "4h", 0, 0.3333, 0.5], ["S", "4i", 0.2518, 0, 0.3106], ["S", "8j", 0.2257, 0.1581, 0.6901]], "relaxed_in": "r²SCAN", "starting_structure": "a calculated one from the Alexandria database"}, "values": {"magnetic_order": "antiferromagnetic", "kind_of_order_is_decided_in_this_method": false, "net_moment_μB_per_formula_unit": 0.0, "site_moments_μB": {"Cr": [2.64, -2.64], "Zr": [0.18, -0.18]}, "list_of_orders": [{"order": "the ground state's order (spins opposed in none of the Cr–Cr pairs at 6.31 Å, none at 6.33 Å and all at 7.84 Å)", "energy_meV_per_magnetic_atom": -0.9}, {"order": "parallel spins", "energy_meV_per_magnetic_atom": 0}, {"order": "spins opposed in half of the Cr–Cr pairs at 6.31 Å, none at 6.33 Å and none at 7.84 Å", "energy_meV_per_magnetic_atom": 11.3}, {"order": "spins opposed in all of the Cr–Cr pairs at 6.31 Å, none at 6.33 Å and none at 7.84 Å", "energy_meV_per_magnetic_atom": 24}]}, "ground_state": {"method": "r²SCAN", "program": "dft", "energy_above_hull_meV_per_atom": 19}, "notes_on_the_results": {"notes": ["By their coarse meshes of k-points, the list's energies can be several meV off.", "The magnetic order is undecided, since the lowest states are too close to rank with confidence. One of them has a net moment of 2.1 μB per formula unit, and the values are for another. Spins are parallel out to 6.33 Å, and opposed in all of the Cr–Cr pairs at 7.84 Å and in all at 8.60 Å. The spins form alternating (001) layers, 7.5 Å apart. With its spins parallel, the net moment is 2.07 μB per formula unit, which counts the spin outside the spheres too.", "This is the lowest state found from eight collinear starts. The list's distances and energies, per Cr, are from rougher runs with fewer k-points, on the structure relaxed from parallel spins. With the full k-points, and relaxed only where that promised a gain, this state lies 1.1 meV per Cr below parallel spins. Relaxing this order promised next to no gain, so its structure is the one to which the parallel start relaxed. The list leaves out further states, from +27 up.", "The ground state's Fermi level lies about 0.5 eV above a gap of about 1.4 eV, with 2 electrons between them for every 22 atoms."]}}